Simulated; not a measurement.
{"formula": "Cs2YHg3F12", "space_group": "R-3m", "property": "orbital make-up of the electronic states", "method": {"name": "r²SCAN, with Löwdin's projections of the states", "program": "our DFT code", "known_error": "In our tests on 61 crystals, our DFT code and VASP agreed within 0.05 eV on a centre and 1 point on a share nine times in ten, but another choice of orbitals often changes a share by 10 to 60% of itself, and typically moves a centre by 0.1 eV, or by 0.3 for an early metal's d and 0.7 for a metal's p."}, "notes": ["Our DFT code projects the states on free atoms' orbitals, made orthogonal by Löwdin's method, and our own script averages over energy, so counts and shares are approximate.", "A shell's centre is the mean energy of the middle 80% of its filled states, over all its element's atoms, and its marks are the means around their 10% and 90% points. Its count includes its share of the bonds, so a formally empty shell has one too.", "What a shell has below the lowest energy that is counted, as in the 2s bands of N, O and F, is left out, so its count can be short.", "Energies are from the Fermi level, and states are counted down to −12 eV, or −17 for Cs 5p and Hg 5d. A shell may have gaps between its marks, so its centre is a mean and needn't be a level. Weight in a distant band can pull a mark far out, and the centre too.", "Densities of states are of both spins, and are converged to about 5%, except beside narrow peaks and in dips. Those at the Fermi level are averaged over about 0.1 eV, so beside a steep edge they take in its tail.", "The empty d shell of Cs isn't projected on, though those of Ca, Sr and Ba are. So the other atoms' figures take in part of that weight, and can read up to about a fifth higher than they would beside one of those three.", "The rest of the states lies in shells that aren't named, such as most elements' outer s, or in no orbital, as between the atoms. Most metals' empty p shells aren't projected on, so their neighbours' counts and shares take in part of that weight.", "The d shell of Y is wide enough to take in part of the neighbours' states, so its weight in the filled states and at the Fermi level can be too high.", "These states are calculated without spin–orbit coupling, which would split Cs 5p and Hg 5d."], "caution": "The crystal's structure or ground state is in some doubt; see the notes after the results.", "structure": {"cell": {"a": 8.117, "c": 20.818}, "sites": [["Cs", "6c", 0, 0, 0.3264], ["Y", "3a", 0, 0, 0], ["Hg", "9d", 0.5, 0, 0.5], ["F", "18h", 0.1225, 0.8775, 0.1966], ["F", "18h", 0.1297, 0.8703, 0.9432]], "relaxed_in": "r²SCAN", "starting_structure": "a calculated one from the Alexandria database"}, "values": {"filled_shells": {"Cs 5p": {"electrons_per_atom": 6.0, "centre_eV": -6.06, "lower_mark_eV": -6.2, "upper_mark_eV": -5.5}, "Y 4d": {"electrons_per_atom": 1.0, "centre_eV": -2.84, "lower_mark_eV": -4.5, "upper_mark_eV": -2.0}, "Hg 5d": {"electrons_per_atom": 9.8, "centre_eV": -4.37, "lower_mark_eV": -5.9, "upper_mark_eV": -1.3}, "F 2p": {"electrons_per_atom": 5.7, "centre_eV": -2.54, "lower_mark_eV": -5.0, "upper_mark_eV": -1.3}}, "states_at_the_fermi_level_per_eV_per_atom": 0.19, "mean_states_per_eV_per_atom_in_ranges_from_the_fermi_level": {"−1.5 to 0 eV": 0.41, "−0.3 to 0 eV": 0.18, "0 to 0.3 eV": 0.14, "0 to 1.5 eV": 0.037}, "shares_at_the_fermi_level_percent": {"F 2p": 61, "Hg 5d": 37, "the rest": 2}, "states_at_the_fermi_level_per_eV_per_atom_of_its_element": {"Y 4d": 0.004, "Hg 5d": 0.41, "F 2p": 0.17}}, "ground_state": {"method": "r²SCAN", "program": "our DFT code", "energy_above_hull_meV_per_atom": 70, "magnetic_order": "none"}, "notes_on_the_results": {"notes": ["Within 1.5 eV of the Fermi level the density of states, per eV and atom and averaged over about 0.1 eV, is highest (0.91) at −1.15 eV. It stays above half of that from −1.23 to −0.48 eV. Within 1.5 eV of the Fermi level it is lowest (0.000) at the upper end of that range.", "The remaining notes are on the crystal's structure and ground state.", "The ground state's Fermi level lies about 0.4 eV below a gap of about 2.5 eV, with 1 hole between them for every 18 atoms.", "By the formula's charges, there are holes on its Hg or its anions, which r²SCAN may spread too far. So the real crystal may have moments or a gap, as most other salts with such holes do in our calculations."]}, "run_times": {"this_property": ["Our DFT code, r²SCAN single point with density of states (18 atoms, 6×6×6 k-mesh, 10×10×10 k-mesh for the density of states): 61 s on 16 vCPUs (Intel Xeon)."]}}